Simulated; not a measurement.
{"material": "amorphous SiO₂/largely crystalline HfO₂ with an oxide layer of 75% La and 25% Al", "family": "dipole layers between amorphous silica and largely crystalline hafnia", "design": {"dopant": "La", "codopant": "Al", "share": 25}, "added_cations_1e14_per_cm2": {"Al": 1.81, "La": 5.44}, "method": "Learned potentials made this structure. NEP89 quenched the two films, and PET-MAD relaxed them, and then, with every mass set to 25 u, melted the middle of the stack at 5000 K, held it at 3200 K for 4.5 ps, cooled it to 1400 K in 9 ps and then to 100 K, and relaxed it. r²SCAN at 500 eV (PAW, Γ point, dipole correction) then relaxed it for up to 12 steps, towards 0.12 eV/Å. Atoms tagged 0 stayed where the potentials put them, and those tagged 2 moved as one body. The undoped stacks' and crystalline oxides' values were calculated beforehand in the DFT code, with the same PAW files. A threshold shift is the vacuum step of a blank, which is the same stack with a layer of HfO₂, less this stack's.", "check_against_measurements": "This method missed its check: for six elements, differences between mean shifts were 0.32 V off, where 0.25 was allowed and predicting no change gives 0.44. That supports a large change's direction, and not its size. The other quantities are unchecked. Measured with Al alone, in other stacks: +40 mV for each 10¹⁴/cm² (Suarez-Segovia et al., IEEE Electron Device Letters), and +0.12 V for 0.56 nm of its oxide (Zheng et al., IEEE Transactions on Electron Devices, 2022).", "limits": "There is no silicon channel, gate metal or fixed charge, and the layer was put at the interface by hand. The potentials have no explicit long-range electrostatics. PET-MAD's energies favour large dipoles more than r²SCAN's do, so it probably exaggerates differences between layers. The slab's free faces can set its gap. The melt's height is fixed by an assumed volume for each oxide, which the added thickness mostly repeats.", "note": "This is one small glass. Its step scatters from glass to glass by 0.6 to 1.2 V, depending on the layer, so only the mean of many is a prediction. A state's shares are as the DFT code divides it among the atoms, and another division would give other shares.", "zero_of_the_shifts": "The blank only adds HfO₂ to HfO₂, which should shift nothing, yet its vacuum step lies 0.26 ± 0.05 V from that of the stack with no layer, for an unknown cause. So the zero of these shifts is unsure by about that much, and those from the blank were mostly more negative than the measured ones.", "threshold_shift_of_all_cells_V": {"mean": -0.486, "standard_error": 0.073, "cells": 128, "mean_from_the_stack_with_no_layer": -0.221}, "r2SCAN": {"vacuum_step_hafnia_less_silica_eV": -0.762, "slab_gap_eV": 4.411, "highest_filled_state_shares": {"O": 0.95, "Si": 0.0, "Hf": 0.04, "Al": 0.0, "La": 0.0}, "lowest_empty_state_shares": {"O": 0.42, "Si": 0.03, "Hf": 0.1, "Al": 0.01, "La": 0.44}, "threshold_shift_V": -1.161, "largest_force_left_eV_per_angstrom": 0.048, "dopants": {"Al": {"effective_coordination_number": 3.98, "oxygen_bond_angstrom": 1.752, "share_of_its_oxygens_on_Si": 0.29, "share_of_its_oxygens_on_Hf": 0.43}, "La": {"effective_coordination_number": 5.42, "oxygen_bond_angstrom": 2.426, "share_of_its_oxygens_on_Si": 0.44, "share_of_its_oxygens_on_Hf": 0.48}}, "Si_O_Si_bridges": 43, "oxygens_on_one_Si": 10, "O_O_bonds": 0}, "structure_from_the_learned_potentials": {"cell_angstrom": [10.5, 10.5, 29.0], "elements": "O O O O O Si O Si O O O O Si O Si O Si O Si O O O O Si O Si Si Si O Si O O O Si O Si Si O Si Si O O Si O O Si O Si O O O O O O O Si Si O O O O Si O O O O O O Si O O Si O O O O Hf O Hf Hf Hf Hf O O O O O O O Hf O O O O O O Hf O Hf Hf O O O O O O Hf O O O O Hf O Hf O O O Hf O Hf O O O O Hf O O O O O Hf Hf Hf O O Hf Hf O O Hf O Hf Hf Hf O Al O La La La O La O O O O Al O O La O La O O", "tags": "11101000101010011001111111101001000111111101001000110011101000000100001011211122222121222121112122121111212211212121222222112212221211111211211211111111111111111111", "positions_angstrom": [[4.006, 1.521, 10.567], [2.372, 8.027, 10.012], [4.765, 6.342, 10.854], [7.817, 4.798, 7.9], [0.039, 3.918, 11.942], [1.522, 1.25, 6.149], [5.402, 3.393, 7.643], [4.64, 0.647, 6.28], [6.875, 10.347, 12.825], [2.52, 8.545, 5.329], [4.184, 4.238, 9.69], [1.077, 5.396, 6.63], [4.544, 0.445, 9.42], [9.558, 6.74, 7.861], [8.636, 4.002, 6.744], [9.55, 0.978, 9.261], [1.81, 8.9, 11.289], [3.071, 0.876, 6.035], [10.462, 2.067, 8.503], [2.872, 9.993, 11.927], [10.019, 6.578, 13.931], [7.439, 6.395, 9.838], [2.243, 1.922, 12.755], [0.575, 4.395, 10.472], [9.936, 1.18, 11.894], [0.687, 7.691, 13.917], [3.41, 1.054, 12.033], [1.106, 8.886, 6.047], [6.835, 5.642, 12.425], [4.436, 5.568, 5.648], [0.708, 10.421, 5.586], [0.699, 3.004, 9.626], [4.964, 9.688, 5.647], [10.241, 6.297, 6.442], [1.336, 2.779, 5.544], [6.84, 9.651, 11.346], [3.687, 5.057, 11.0], [8.368, 9.803, 10.81], [1.78, 2.172, 14.323], [9.721, 0.152, 10.646], [1.422, 7.851, 12.449], [9.829, 5.217, 9.803], [2.011, 4.146, 6.176], [0.501, 9.679, 10.705], [1.316, 8.785, 7.673], [4.153, 4.334, 8.128], [2.022, 5.153, 10.71], [5.995, 3.208, 6.119], [0.04, 7.7, 5.664], [4.352, 5.691, 7.269], [0.34, 9.201, 14.416], [1.804, 7.142, 15.028], [7.597, 3.036, 6.013], [9.241, 5.176, 5.774], [3.133, 10.202, 9.154], [9.81, 2.665, 12.62], [6.39, 6.543, 11.144], [9.753, 3.099, 7.485], [6.528, 8.101, 11.599], [5.626, 4.54, 5.254], [3.855, 8.33, 7.568], [4.02, 8.399, 5.938], [4.667, 7.1, 5.202], [5.421, 1.825, 5.515], [1.115, 1.322, 7.694], [5.781, 10.224, 10.228], [2.792, 3.655, 7.529], [5.012, 0.698, 7.865], [2.661, 8.774, 8.59], [3.067, 4.83, 5.134], [4.066, 4.294, 12.339], [8.626, 5.834, 8.83], [4.629, 1.237, 13.083], [5.676, 0.31, 20.226], [2.197, 2.03, 23.864], [4.248, 2.936, 18.09], [3.843, 9.541, 19.669], [3.911, 5.729, 18.305], [7.446, 8.428, 23.438], [2.195, 5.842, 22.342], [0.446, 8.429, 23.44], [0.446, 3.178, 23.44], [7.447, 6.955, 22.05], [5.595, 8.33, 19.614], [0.446, 9.68, 21.855], [7.599, 8.129, 18.091], [0.447, 1.706, 22.05], [5.697, 7.283, 23.864], [0.447, 4.429, 21.857], [2.177, 6.917, 18.742], [9.194, 9.722, 23.811], [0.494, 8.042, 18.198], [2.203, 5.569, 20.268], [7.268, 2.789, 17.898], [9.195, 2.03, 23.863], [9.206, 8.323, 19.982], [3.947, 8.428, 23.441], [7.445, 1.705, 22.049], [6.473, 9.223, 16.594], [5.695, 5.841, 22.342], [7.394, 5.568, 18.316], [9.088, 0.355, 20.083], [5.688, 5.557, 20.211], [8.274, 2.755, 12.988], [2.196, 7.281, 23.866], [9.27, 5.572, 20.111], [5.695, 0.592, 22.339], [9.196, 7.281, 23.865], [2.184, 8.309, 20.159], [2.22, 0.315, 20.058], [3.944, 4.428, 21.858], [0.429, 9.509, 19.7], [7.446, 9.679, 21.854], [9.247, 6.835, 18.433], [3.944, 9.678, 21.856], [9.231, 6.237, 16.494], [2.194, 9.723, 23.814], [2.195, 0.593, 22.34], [0.446, 6.956, 22.051], [9.196, 0.593, 22.338], [5.696, 2.032, 23.864], [5.695, 4.473, 23.816], [0.696, 5.537, 18.162], [5.768, 3.029, 20.094], [7.446, 3.177, 23.44], [3.946, 1.706, 22.051], [4.267, 0.243, 17.994], [3.946, 6.954, 22.054], [7.444, 4.428, 21.857], [2.193, 4.472, 23.817], [7.493, 9.426, 19.751], [9.196, 5.842, 22.341], [5.73, 6.714, 18.408], [0.225, 2.995, 17.912], [8.934, 1.743, 16.232], [0.455, 4.152, 19.683], [3.963, 4.203, 19.727], [9.195, 4.471, 23.813], [2.199, 3.134, 19.735], [9.258, 1.623, 18.281], [5.696, 9.723, 23.813], [7.444, 4.185, 19.764], [5.68, 1.616, 18.641], [3.946, 3.177, 23.441], [0.272, 0.28, 18.094], [5.719, 0.339, 14.079], [0.122, 2.363, 14.044], [2.239, 1.768, 17.788], [0.615, 5.12, 15.732], [7.731, 6.48, 14.804], [7.115, 4.217, 15.221], [9.115, 0.266, 14.434], [7.199, 0.155, 18.048], [5.82, 7.336, 16.45], [2.057, 0.902, 15.315], [2.187, 3.486, 15.145], [7.442, 2.712, 16.065], [5.004, 9.694, 15.19], [6.536, 1.492, 15.12], [6.047, 3.513, 13.185], [7.845, 9.02, 15.299], [2.764, 9.193, 15.785], [9.137, 3.028, 19.829], [3.393, 8.339, 17.892]]}, "structure_after_r2SCAN": {"cell_angstrom": [10.5, 10.5, 29.0], "elements": "O O O O O Si O Si O O O O Si O Si O Si O Si O O O O Si O Si Si Si O Si O O O Si O Si Si O Si Si O O Si O O Si O Si O O O O O O O Si Si O O O O Si O O O O O O Si O O Si O O O O Hf O Hf Hf Hf Hf O O O O O O O Hf O O O O O O Hf O Hf Hf O O O O O O Hf O O O O Hf O Hf O O O Hf O Hf O O O O Hf O O O O O Hf Hf Hf O O Hf Hf O O Hf O Hf Hf Hf O Al O La La La O La O O O O Al O O La O La O O", "tags": "11101000101010011001111111101001000111111101001000110011101000000100001011211122222121222121112122121111212211212121222222112212221211111211211211111111111111111111", "positions_angstrom": [[3.832, 1.588, 10.432], [2.357, 8.03, 9.993], [4.677, 6.459, 10.664], [7.817, 4.798, 7.9], [-0.015, 3.917, 11.876], [1.522, 1.25, 6.149], [5.402, 3.393, 7.643], [4.64, 0.647, 6.28], [6.73, 10.448, 12.694], [2.52, 8.545, 5.329], [4.167, 4.26, 9.695], [1.077, 5.396, 6.63], [4.446, 0.483, 9.373], [9.558, 6.74, 7.861], [8.636, 4.002, 6.744], [9.502, 0.977, 9.187], [1.68, 8.878, 11.221], [3.071, 0.876, 6.035], [10.462, 2.067, 8.503], [2.672, 10.044, 11.84], [9.71, 6.449, 13.501], [7.41, 6.483, 9.74], [2.032, 2.011, 12.554], [0.543, 4.404, 10.43], [9.866, 1.149, 11.788], [0.389, 7.512, 13.69], [3.197, 1.112, 11.876], [1.106, 8.886, 6.047], [6.691, 5.632, 12.207], [4.436, 5.568, 5.648], [0.708, 10.421, 5.586], [0.695, 2.999, 9.614], [4.964, 9.688, 5.647], [10.241, 6.297, 6.442], [1.336, 2.779, 5.544], [6.728, 9.683, 11.27], [3.6, 5.187, 10.914], [8.24, 9.823, 10.704], [1.532, 2.119, 14.12], [9.621, 0.12, 10.552], [1.345, 7.798, 12.36], [9.781, 5.202, 9.793], [2.011, 4.146, 6.176], [0.35, 9.586, 10.607], [1.316, 8.785, 7.673], [4.153, 4.334, 8.128], [1.951, 5.222, 10.58], [5.995, 3.208, 6.119], [0.04, 7.7, 5.664], [4.352, 5.691, 7.269], [0.003, 9.016, 14.173], [1.418, 6.927, 14.847], [7.597, 3.036, 6.013], [9.241, 5.176, 5.774], [3.053, 10.233, 9.088], [9.65, 2.667, 12.435], [6.3, 6.603, 10.982], [9.753, 3.099, 7.485], [6.455, 8.126, 11.558], [5.626, 4.54, 5.254], [3.855, 8.33, 7.568], [4.02, 8.399, 5.938], [4.667, 7.1, 5.202], [5.421, 1.825, 5.515], [1.115, 1.322, 7.694], [5.634, 10.238, 10.201], [2.792, 3.655, 7.529], [5.012, 0.698, 7.865], [2.661, 8.774, 8.59], [3.067, 4.83, 5.134], [3.907, 4.521, 12.31], [8.626, 5.834, 8.83], [4.422, 1.316, 12.889], [5.371, 0.321, 19.813], [1.895, 2.04, 23.439], [3.978, 2.964, 17.684], [3.543, 9.554, 19.245], [3.616, 5.75, 17.9], [7.145, 8.438, 23.012], [1.893, 5.851, 21.916], [0.144, 8.439, 23.014], [0.145, 3.187, 23.014], [7.145, 6.965, 21.624], [5.287, 8.353, 19.152], [0.144, 9.689, 21.43], [7.29, 8.114, 17.711], [0.145, 1.716, 21.624], [5.396, 7.293, 23.438], [0.145, 4.439, 21.431], [1.868, 6.923, 18.3], [8.892, 9.732, 23.385], [0.19, 8.065, 17.792], [1.889, 5.584, 19.836], [7.011, 2.815, 17.575], [8.894, 2.04, 23.438], [8.916, 8.34, 19.577], [3.645, 8.438, 23.015], [7.144, 1.715, 21.624], [6.105, 9.23, 16.296], [5.394, 5.851, 21.916], [7.108, 5.554, 17.894], [8.793, 0.365, 19.681], [5.4, 5.567, 19.791], [8.094, 2.774, 12.629], [1.894, 7.291, 23.44], [8.96, 5.584, 19.705], [5.393, 0.602, 21.913], [8.894, 7.291, 23.439], [1.899, 8.302, 19.726], [1.926, 0.322, 19.627], [3.642, 4.437, 21.433], [0.147, 9.513, 19.281], [7.144, 9.688, 21.428], [8.955, 6.856, 18.041], [3.642, 9.688, 21.431], [8.948, 6.297, 16.102], [1.892, 9.733, 23.388], [1.894, 0.602, 21.914], [0.145, 6.966, 21.625], [8.894, 0.603, 21.913], [5.394, 2.042, 23.439], [5.394, 4.483, 23.39], [0.36, 5.555, 17.767], [5.463, 3.04, 19.707], [7.144, 3.187, 23.014], [3.644, 1.715, 21.625], [4.007, 0.252, 17.579], [3.644, 6.964, 21.628], [7.142, 4.438, 21.431], [1.891, 4.482, 23.391], [7.203, 9.435, 19.35], [8.895, 5.852, 21.915], [5.45, 6.694, 18.004], [-0.075, 3.033, 17.498], [8.647, 1.773, 15.898], [0.167, 4.168, 19.286], [3.666, 4.214, 19.307], [8.894, 4.481, 23.387], [1.907, 3.148, 19.309], [8.985, 1.642, 17.937], [5.395, 9.733, 23.387], [7.155, 4.189, 19.359], [5.39, 1.639, 18.247], [3.644, 3.187, 23.015], [-0.026, 0.298, 17.688], [5.489, 0.405, 13.875], [-0.112, 2.416, 13.901], [1.976, 1.775, 17.37], [0.167, 4.886, 15.446], [7.443, 6.579, 14.442], [6.971, 4.257, 14.905], [8.946, 0.196, 14.243], [6.917, 0.17, 17.666], [5.503, 7.334, 16.055], [1.706, 0.736, 14.94], [1.97, 3.306, 15.096], [7.183, 2.763, 15.775], [4.711, 9.696, 14.835], [6.168, 1.605, 14.927], [5.871, 3.514, 12.952], [7.501, 9.084, 15.013], [2.488, 9.04, 15.341], [8.866, 3.04, 19.469], [3.072, 8.369, 17.456]]}, "run_times": ["melt and quench of 2 cells with the learned potential PET-MAD, 64 runs (164 atoms): 2,437 to 4,564 s each on 4 vCPUs (AMD EPYC, Intel Xeon).", "r²SCAN relaxation, 128 runs (164 atoms): 139 to 1,220 s each on 16 vCPUs (AMD EPYC, Intel Xeon).", "HSE06 single point, 4 runs (164 atoms): 522 to 1,167 s each on 16 vCPUs (AMD EPYC, Intel Xeon)."]}